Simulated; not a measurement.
{"formula": "TbVO3", "space_group": "P2_1/c", "property": "refractive index and optical absorption", "method": {"name": "r²SCAN+U by independent particles, moved to HSE06's gap, without excitons, local fields, phonons or spin–orbit coupling", "program": "our DFT code", "known_error": "We have no test on magnets or with 4f electrons held in the core, and in our tests on 54 other crystals with direct gaps over 1.2 eV, it missed the refractive index measured below the gap by 3% on average."}, "notes": ["The onsets share the error of HSE06's gap. In our tests on seven magnetic oxides of Ti or V, HSE06's gap was 0.9 to 2.2 eV wider than the measured one.", "Coordinates of k are in the reciprocal axes of the conventional cell.", "The remaining notes are on the crystal's structure and ground state.", "Tb is calculated as trivalent, with its 4f electrons held in the core, so their moment and levels are left out. Its PAW file is pslibrary's, regenerated with an added f projector that was set by agreement with VASP.", "Tb's filled 4f level can really lie above the anions' bands, and narrow the gap greatly.", "In our tests on oxides, the gap in r²SCAN with a U missed measured ones by 0.5 eV on average, and was about as often too wide as too narrow.", "r²SCAN+U can choose the wrong magnetic order, or give one to a crystal that really has none.", "With a U, an order of the d orbitals can distort a crystal far more than it really does."], "caution": "Some of these results are doubtful; see the notes after them.", "values": {"refractive_index_at_long_wavelengths": 2.16, "electronic_permittivity": 4.68, "refractive_index_at_589_nm": 2.25, "refractive_index_at_589_nm_by_polarisation": {"along b": 2.18, "at 3° from c": 2.19, "nearly perpendicular to the bc plane": 2.37}, "birefringence_at_long_wavelengths": 0.109, "birefringence_at_589_nm": 0.196, "abbe_number": 13, "onset_of_direct_absorption_at_1_per_μm_eV": 2.99, "onset_above_band_gap_eV": 0.19, "onset_of_direct_absorption_at_10_per_μm_eV": 3.07, "direct_absorption_at_589_nm_per_μm": 0, "efficiency_of_an_ideal_solar_cell_0.5_μm_thick_by_direct_absorption_percent": 4.1}, "structure": {"cell": {"a": 7.536, "b": 5.295, "c": 5.662, "beta": 90.1}, "sites": [["Tb", "4e", 0.25, 0.0213, 0.4297], ["V", "2a", 0, 0, 0], ["V", "2b", 0.5, 0, 0], ["O", "4e", 0.0548, 0.1965, 0.6909], ["O", "4e", 0.2502, 0.6088, 0.5365], ["O", "4e", 0.4431, 0.1864, 0.7024]], "relaxed_in": "r²SCAN+U (U = 1 eV on V)", "starting_structure": "a calculated one from the Materials Project"}, "ground_state": {"method": "r²SCAN+U", "program": "our DFT code", "energy_above_hull_meV_per_atom": 0, "magnetic_order_without_4f_moments": "antiferromagnetic"}, "notes_on_the_results": {"notes": ["Every transition is moved up by 1.43 eV, which makes the least direct gap 2.80 eV, as in HSE06. That is also its band gap, to within 0.02 eV.", "The transition across r²SCAN+U's least direct gap, at the zone-boundary point k = (0, 0.5, 0.5), is forbidden or nearly so: its Kane energy 2|p|²/m is under 0.01 eV. No transition at that point up to 3.0 eV higher has a mean Kane energy of 1 eV.", "The polarisations' onsets lie close together: their spread, from where one reaches 1 per μm to where all do, is 0.06 eV.", "The mean indices, the absorption, its onsets and the efficiency are from n and k averaged over the three principal polarisations, whose permittivities are the eigenvalues of the complex tensor. The electronic permittivity is the mean of those eigenvalues in the static limit, and so needn't be the mean index squared.", "Sunlight (AM1.5G) offers 3.2 mA/cm² above the band gap of 2.79 eV, of which a film 500 nm thick on a mirror, with no reflection at its front, absorbs 1.8. With only the radiative loss of a perfect absorber with that gap, a film's efficiency would be 4.1%. That is as uncertain as the absorption near the edge.", "The shift exceeds the gap that it corrects, so the strength of the absorption near the edge is uncertain. Where that absorption is strong, the index is uncertain too, even at long wavelengths. In a magnet one shift for all transitions is crude, and those within an ion's own shell, which colour many such crystals, are missing. The 4f electrons of Tb are held in the core, so every transition from or to them is missing, and the real crystal can absorb light below these onsets.", "The remaining notes are on the crystal's structure and ground state.", "The crystal's structure is within 0.1 Å of space group Pnma.", "The crystal's relaxation began in space group Pnma with 20 atoms in the primitive cell, and didn't keep that symmetry."]}, "run_times": {"this_property": ["Our DFT code, HSE06 single point with band energies, 2 runs (20 atoms, 36 k-points, bands at 7 k-points, spin-polarised): 14 to 21 min each on 16 vCPUs (Intel Xeon).", "Our DFT code, PBEsol+U single point, 2 runs (20 atoms, 12 k-points, spin-polarised): 6 to 9 s each on 16 vCPUs (Intel Xeon).", "Our DFT code, PBEsol+U search for the lowest filling of the orbitals (20 atoms, 12 k-points, spin-polarised, light settings): 53 s on 16 vCPUs (Intel Xeon).", "Our DFT code, r²SCAN+U single point with independent-particle optics, 2 runs (20 atoms, 160 k-points, spin-polarised): 93 s (1 k-point for the optics, 65 empty bands) and 42 min (93 empty bands, k·p interpolation between the k-points) on 16 vCPUs (Intel Xeon).", "Together these used 21 vCPU-hours."]}}